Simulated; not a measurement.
{"formula": "Li3Co3CrO8", "space_group": "C2/m", "property": "magnetic ground state among collinear orders", "method": {"name": "r²SCAN+U (U = 2.3 eV on Co and 1 eV on Cr)", "program": "dft", "known_error": "On oxides and halides with a U in our tests, it told rightly whether a magnet has a net moment or is an antiferromagnet in 158 of 184, missed measured ordered moments by 0.3 μB on average, and gave an order to 10 of 11 that really have none. Its competing phases and elements may have used any of our builds. Put on one zero, their energies agreed within 0.13 meV per atom in nine of ten, but about one magnetic run in fifty ended in another state."}, "notes": ["The moments are spins alone, and a site's is that within a sphere whose radius is about 0.4 of its atom's shortest bond.", "A label such as O3 counts that element's sites, in the structure's order."], "caution": "Some of these results are doubtful; see the notes after them.", "structure": {"cell": {"a": 9.792, "b": 5.587, "c": 5.689, "beta": 123.47}, "sites": [["Li", "2a", 0, 0, 0], ["Li", "4e", 0.25, 0.25, 0], ["Co", "2c", 0, 0, 0.5], ["Co", "4f", 0.25, 0.25, 0.5], ["Cr", "2d", 0, 0.5, 0.5], ["O", "4i", 0.2314, 0, 0.7098], ["O", "4i", 0.2594, 0, 0.2767], ["O", "8j", 0.0145, 0.2506, 0.2875]], "relaxed_in": "r²SCAN+U (U = 2.3 eV on Co and 1 eV on Cr)", "starting_structure": "a calculated one from the Materials Project"}, "values": {"magnetic_order": "antiferromagnetic", "kind_of_order_is_decided_in_this_method": false, "net_moment_μB_per_formula_unit": 0.0, "site_moments_μB": {"Cr": [1.78, -1.78], "O3": [0.03, -0.03]}, "list_of_orders": [{"order": "the ground state's order (spins opposed in none of the Cr–Cr pairs at 5.59 Å, none at 5.64 Å and all at 5.69 Å)", "energy_meV_per_magnetic_atom": -0.9}, {"order": "parallel spins", "energy_meV_per_magnetic_atom": 0}, {"order": "spins opposed in none of the Cr–Cr pairs at 5.59 Å, all at 5.64 Å and all at 5.69 Å", "energy_meV_per_magnetic_atom": 4.0}, {"order": "spins opposed in none of the Cr–Cr pairs at 5.59 Å, all at 5.64 Å and half at 5.69 Å", "energy_meV_per_magnetic_atom": 4.1}, {"order": "spins opposed in all of the Cr–Cr pairs at 5.59 Å, half at 5.64 Å and all at 5.69 Å", "energy_meV_per_magnetic_atom": 13.7}]}, "ground_state": {"method": "r²SCAN+U", "program": "dft", "energy_above_hull_meV_per_atom": 63}, "notes_on_the_results": {"notes": ["By their coarse meshes of k-points, the list's energies can be several meV off.", "The magnetic order is undecided, since the lowest states are too close to rank with confidence. One of them has a net moment of 2.0 μB per formula unit, and the values are for another. Spins are parallel out to 5.64 Å, and opposed in all of the Cr–Cr pairs at 5.69 Å and in all at 5.78 Å. The spins form alternating (001) layers, 4.7 Å apart.", "This is the lowest state found from 13 collinear starts. The list's distances and energies, per Cr, are from rougher runs with fewer k-points, on the structure relaxed from parallel spins. With the full k-points, and relaxed only where that promised a gain, this state lies 0.9 meV per Cr below parallel spins. Relaxing this order promised next to no gain, so its structure is the one to which the parallel start relaxed. The gap depends on the order: in r²SCAN+U and on the same k-points, another state, with a net moment of 2.0 μB per formula unit, has a gap that is 0.10 eV narrower. The list leaves out further states, from +4.1 up.", "The electrons with a U may settle in several states, and this is the lowest that a search found in this cell. A run that starts from free atoms' orbitals, with high parallel spins, ends instead in a metal with moments of 2.9 μB. That lies 55 meV per atom above the lowest state that a search of the orbitals finds, with both on a starting guess that a learned potential had relaxed and DFT hadn't.", "In our tests on oxides of tetravalent or pentavalent Cr, so narrow a gap in r²SCAN with a U was typically a quarter of HSE06's. So it may be several times too narrow, though the only one that we could set against measurement was too wide."]}}